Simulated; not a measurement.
{"what": "Modifying a surface, as before an etch: OH replaced by Cl, on hydroxylated rutile SnO₂(110), with 4.7 terminal OH and 4.7 bridging OH per nm²", "coverage": "12 exchanges in the cell, which is 9.3 per nm², or 2 for each (1×1) cell of the unreconstructed face", "series": "The coverage changes, through 1, 3, 6, 9 and 12 in the cell.", "method": "Plane-wave PAW DFT in our DFT code, with a smooth cutoff centred on 570 eV, a Γ-centred 2×2 mesh, a dipole correction, and Gaussian smearing of 0.02 eV, extrapolated to zero. Slabs and gases were relaxed in r²SCAN+rVV10. RPBE, rev-vdW-DF2 and HSE06 are single points on the r²SCAN+rVV10 structures and lattice, and of those only rev-vdW-DF2 has dispersion. The cell keeps the untreated lattice, so a modified layer can be strained. Energies have no zero-point, thermal or spin–orbit terms, and none is a barrier. Each slab's energy had a search for lower electronic states, spin-polarised ones included (a lighter one in HSE06). Each gas is the lowest of a few shapes, in each functional's own lowest spin, which needn't be the measured ground state.", "starting_surface": "Sn₄₈H₂₄O₁₀₈, over 128.8 Å². The slab was cut from the bulk crystal, with 4 trilayers, of which the lowest 2 are held. Water was split on it, at places that were sought with the learned potential PET-MAD and ranked in r²SCAN+rVV10. Its back has the same ending, which is held too. Binding on this face changes with the number of layers. On the bare slab, split water is bound about 0.1 eV (6%) more weakly than with five or six.", "search": "Basin hopping with short anneals, on the learned potentials PET-MAD-XS and PET-MAD-S (1.6), which have no spin, tried 29,381 structures, with the added atoms on the surface, in its bonds and beneath it. The lowest structures from other starting surfaces and with other added elements were also tried here, first on a learned potential. The surface's own atoms could move, but none was added or lost beyond the exchange, which fixes only the net composition. A structure didn't count if a molecule had come off (but for a hydride that hydrogen bonds hold), if two like added atoms had bonded, if one lay among the held atoms, or if it stood over 6 Å above the starting top. DFT calculated 10 of them and relaxed 2, with PET-MAD-S choosing the optimiser's steps. The lowest in this cell needn't be the real surface's form, nor one that it can reach.", "known_errors": "This surface's values haven't been checked against measurements. On elemental metals, r²SCAN+rVV10 overbound 14 measured adatoms by a mean 12% of their bonds (0.41 eV), and RPBE erred by 5%. Against nine measured enthalpies of reactions among main-group gases, the bare electronic energies were off by a mean 2% (0.16 eV) in r²SCAN+rVV10, 8% in RPBE, 5% in rev-vdW-DF2 and 2% in HSE06. Against four of tungsten's fluorides, which also lack spin–orbit coupling, r²SCAN+rVV10 overbound by a mean 7% (0.9 eV). Removal energies haven't been checked against measurements, and aren't etch rates. They can jump by several eV between coverages, with how well the hole heals. Of about 1,600 whose remaining atoms another calculation also reached, a fifth were over 10% lower with the rest in its lowest known form. RPBE's removal energies can be far below the others'. In one test each on Si, TiN and HfO₂, relaxing the slabs in RPBE at its own volume raised them by 1, 5 and 19% (up to 0.65 eV), which closed under a fifth of that difference. A second search, twice as hard and from another seed, ended over 0.05 eV a cell above or below the first in 3 of 78 plain overlayers, and in 33 of 76 rebuilt layers. Those 33 differed by a median 3% of the mean reaction energy (0.04 eV), and four by over 10%. On the same structures and one k-point, VASP differed from our DFT code by a mean 0.7% in both 173 reaction energies (0.01 eV) and 100 removal energies (0.03 eV).", "lowest_structure_in_r²SCAN+rVV10": "The added atoms lie on the surface, and break none of its back bonds.", "reaction_energies_eV (negative is downhill)": [{"reaction": "OH(surface) + HCl(g) → Cl(surface) + H₂O(g)", "mean_from_the_starting_surface": {"r²SCAN+rVV10": 0.04, "RPBE": 0.12, "rev-vdW-DF2": 0.03, "HSE06": 0.04}, "methods_on_its_sign": "too near zero to tell", "mean_from_9_to_12_in_the_cell": {"r²SCAN+rVV10": 0.52, "RPBE": 0.59, "rev-vdW-DF2": 0.46, "HSE06": 0.52}}, {"reaction": "OH(surface) + 1/2 Cl₂(g) → Cl(surface) + 1/2 O₂(g) + 1/2 H₂(g)", "mean_from_the_starting_surface": {"r²SCAN+rVV10": 1.56, "RPBE": 1.58, "rev-vdW-DF2": 1.59, "HSE06": 1.68}, "methods_on_its_sign": "they agree"}], "taking_off_an_atom": {"about": "The energy to take one atom of the surface into the gas, alone or with ligands from within 5 Å. PET-MAD-S ranked up to 12 unlike atoms that have enough within that reach, mostly with only their own and the nearest others, and DFT relaxed what the easiest of those left behind. That had no further search, so each value is an upper bound on its reaction's energy in this cell. A lone atom was taken from a modified site. Bonds and moves are net changes, since a like atom can drop into the hole. Only these products were tried.", "from_this_surface": [{"leaves_as": "SnCl₄(g)", "its_unpaired_electrons_in_r²SCAN+rVV10": 0, "energy_eV": {"r²SCAN+rVV10": 5.08, "RPBE": 0.57, "rev-vdW-DF2": 3.83, "HSE06": 3.28}, "methods_on_the_sign": "they agree", "bonds_cut": {"Sn–O": 4, "Sn–Cl": 4}, "its_ligands": "It had 2 of its 4 ligands, and took 2 from other atoms.", "atoms_tried": 2, "largest_move_of_the_rest_Å": 0.64}]}, "the_modified_layer": {"about": "All in r²SCAN+rVV10, as means over each group. For the surface's own atoms, two numbers are the values before and after the modification. Bonds are judged by distance. A back bond joins two of the starting surface's atoms, other than H and terminal groups, and counts as broken once it's 25% longer or another atom has gone into it. ICOHP (more negative for a stronger covalent bond, and not a bond energy) and the bond order ICOBI come from our DFT code's own, still provisional projection, and compare only between bonds of the same elements. Bader's charges are left out where their basins are in doubt. Löwdin's depend on the projection, and show only trends.", "added_atoms": [{"atoms": "6 Cl, bonded to 1 Sn", "height_over_those_Å": 2.33, "Bader_charge_e": -0.57, "Löwdin_charge_e": -0.32, "Cl–Sn": {"length_Å": 2.33, "ICOHP_eV": -5.8, "ICOBI": 0.77}}, {"atoms": "6 Cl, bonded to 2 Sn", "height_over_those_Å": 1.88, "Bader_charge_e": -0.54, "Löwdin_charge_e": -0.16, "Cl–Sn": {"length_Å": 2.472, "ICOHP_eV": -3.8, "ICOBI": 0.48}}], "lowest_and_highest_added_atom_over_the_starting_top_Å": [-0.61, -0.02], "mean_distance_to_the_nearest_like_added_atom_Å": {"Cl": 3.2}, "the_surface's_atoms": [{"atoms": "6 Sn, bonded to 1 Cl of the added atoms", "rise_Å": 0.04, "Bader_charge_e": [2.6, 2.52], "change_of_Löwdin_charge_e": -0.13, "back_bonds_an_atom": {"before": 5.0, "kept": 5.0}, "kept_back_bonds": {"to": "O", "length_Å": [2.078, 2.086], "ICOHP_eV": [-4.54, -4.34], "ICOBI": [0.476, 0.455]}}, {"atoms": "6 Sn, bonded to 2 Cl of the added atoms", "rise_Å": -0.04, "Bader_charge_e": [2.61, 2.5], "change_of_Löwdin_charge_e": -0.17, "back_bonds_an_atom": {"before": 6.0, "kept": 4.0, "lost_in_the_exchange": 2.0}, "kept_back_bonds": {"to": "O", "length_Å": [2.05, 2.023], "ICOHP_eV": [-4.87, -5.01], "ICOBI": [0.509, 0.528]}}], "broken_back_bonds_in_the_cell": 0}, "levels_eV": {"about": "The edges are the highest filled and lowest empty levels on the mesh, from the vacuum over the top face. The whole slab's are often states of its untreated back, so the upper half's take only levels with a third or more of their weight above about the starting slab's middle, and can jump by 1 eV or more as a level crosses that share. They are a thin slab's, which may be surface states, and aren't the bulk's ionisation energy or electron affinity.", "edges": {"r²SCAN+rVV10": {"before": {"whole_slab": [-7.49, -5.21], "upper_half": [-7.49, -5.21]}, "after": {"whole_slab": [-6.74, -6.39], "upper_half": [-6.74, -6.39]}}, "HSE06": {"before": {"whole_slab": [-8.39, -5.0], "upper_half": [-8.39, -5.0]}, "after": {"whole_slab": [-7.36, -6.16], "upper_half": [-7.36, -6.16]}}}, "rise_of_the_vacuum_level_over_the_held_atoms'_potential": {"r²SCAN+rVV10": 1.24, "RPBE": 1.14, "rev-vdW-DF2": 0.94, "HSE06": 1.22}}, "other_structures": {"others_that_r²SCAN+rVV10_relaxed_to_within_0.01_to_0.2_eV_a_cell": 0, "some_with_other_sites_or_bonds (which needn't be the next lowest)": [{"r²SCAN+rVV10_energy_above_this_one_eV_a_cell": 1.92, "added_atoms": "8 Cl bonded to 2 Sn; 4 Cl bonded to 1 Sn. Broken bonds of the surface's own: 3."}]}, "structure": {"about": "Relaxed in r²SCAN+rVV10, in Cartesian Å, and without its 126 deepest atoms.", "cell": [[11.709, 0.0, 0.0], [4.018, 10.997, 0.0], [0.0, 0.0, 34.0]], "added": ["Cl 7.16 0.92 16.88", "Cl 3.31 6.42 16.88", "Cl 5.94 8.26 16.88", "Cl 12.40 4.59 16.88", "Cl 9.78 2.76 16.88", "Cl 8.56 10.09 16.88", "Cl 13.10 9.17 16.29", "Cl 10.48 7.34 16.29", "Cl 11.71 0.00 16.29", "Cl 7.86 5.50 16.29", "Cl 2.62 1.84 16.29", "Cl 5.24 3.67 16.29"], "others": ["Sn 3.32 6.42 14.55", "Sn 5.94 8.25 14.55", "Sn 7.16 0.92 14.55", "Sn 8.56 10.09 14.55", "Sn 9.78 2.75 14.55", "Sn 12.40 4.59 14.55", "Sn 14.41 10.09 14.40", "Sn 11.79 8.25 14.40", "Sn 6.55 4.59 14.40", "Sn 9.17 6.42 14.40", "Sn 1.31 0.92 14.40", "Sn 3.93 2.75 14.40", "O 9.23 0.75 14.39", "O 5.39 6.25 14.39", "O 10.63 9.91 14.39", "O 2.77 4.42 14.39", "O 8.01 8.08 14.39", "O 11.85 2.58 14.39", "O 3.87 8.43 14.38", "O 7.71 2.93 14.38", "O 10.33 4.76 14.38", "O 12.95 6.59 14.38", "O 6.49 10.26 14.38", "O 5.09 1.09 14.38", "O 13.10 9.18 13.17", "O 10.48 7.34 13.17", "O 11.70 0.01 13.17", "O 5.23 3.68 13.17", "O 7.85 5.51 13.17", "O 2.61 1.85 13.17"]}, "run_times": ["r²SCAN+rVV10 relaxation of the starting surface in our DFT code, with other functionals' single points (180 atoms): 3,320 s on 16 vCPUs (Intel Xeon).", "r²SCAN+rVV10 relaxations of a gas in our DFT code, with other functionals' single points, 6 runs (2 to 5 atoms): 29 to 800 s each on 8 vCPUs (AMD EPYC).", "r²SCAN+rVV10 relaxations with the treatment undone, in our DFT code (180 atoms): 769 s on 16 vCPUs (Intel Xeon).", "HSE06 single points in our DFT code, from r²SCAN+rVV10's states (180 atoms): 2,795 s on 32 vCPUs (AMD EPYC 9755).", "basin hopping on the learned potentials PET-MAD-XS and PET-MAD-S (1.6), 2 runs (168 atoms): 9,220 to 9,638 s each on 16 vCPUs (AMD EPYC).", "r²SCAN+rVV10 relaxations of a coverage's candidates in our DFT code, with other functionals' single points (168 atoms): 7,476 s on 16 vCPUs (Intel Xeon).", "relaxations with a learned potential, and not DFT (168 atoms): 1 s on one shared H100.", "r²SCAN+rVV10 relaxations of the surfaces that products leave behind, in our DFT code, with other functionals' single points (163 atoms): 1,610 s on 16 vCPUs (AMD EPYC).", "HSE06 single points in our DFT code, from r²SCAN+rVV10's states (168 atoms): 102 s on one H100."]}